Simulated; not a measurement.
{"formula": "BaMn(PO4)2", "space_group": "P-3", "property": "orbital make-up of the electronic states", "method": {"name": "r²SCAN+U (U = 1.7 eV on Mn), with Löwdin's projections of the states", "program": "our DFT code", "known_error": "In our tests on eleven compounds of Cr to Ni, VASP's U, which acts on other orbitals than our DFT code's, gave the d states 1 to 9 points more of the valence edge, in one made the lowest empty state another band's, and moved the d states' centre up by up to 0.4 eV and the anion's p down by up to 0.6 in the five where those were compared, while another choice of orbitals often changes a share by 10 to 60% of itself."}, "notes": ["Our DFT code projects the states on free atoms' orbitals, made orthogonal by Löwdin's method, and our own script averages over energy, so counts and shares are approximate.", "A shell's centre is the mean energy of the middle 80% of its filled states, over all its element's atoms, and its marks are the means around their 10% and 90% points. Its count includes its share of the bonds, so a formally empty shell has one too.", "What a shell has below the lowest energy that is counted, as in the 2s bands of N, O and F, is left out, so its count can be short.", "Energies are from the valence-band top, and states are counted down to −12 eV, or −17 for Ba 5p. A shell may have gaps between its marks, so its centre is a mean and needn't be a level. Weight in a distant band can pull a mark far out, and the centre too.", "The U lowers the filled states of the shell that it acts on and raises the empty ones, so these figures depend on its size.", "The shares of the highest filled and the lowest empty state are means over any states that are degenerate with them. Those within 0.3 eV can differ, since a flatter band nearby can outweigh that state.", "The rest of the states lies in shells that aren't named, such as most elements' outer s, or in no orbital, as between the atoms. Most metals' empty p shells aren't projected on, so their neighbours' counts and shares take in part of that weight.", "The empty d shell of Ba is projected on for the shares, and not for the counts.", "The d shell of Ba is wide enough to take in part of the neighbours' states, so its weight in the filled states can be too high.", "These states are calculated without spin–orbit coupling, which would split Ba 5p.", "The remaining notes are on the crystal's structure and ground state.", "In our tests on oxides, the gap in r²SCAN with a U missed measured ones by 0.5 eV on average, and was about as often too wide as too narrow.", "r²SCAN+U can choose the wrong magnetic order, or give one to a crystal that really has none."], "caution": "The crystal's structure or ground state is in some doubt; see the notes after the results.", "structure": {"cell": {"a": 4.796, "c": 7.639}, "sites": [["Ba", "1a", 0, 0, 0], ["Mn", "1b", 0, 0, 0.5], ["P", "2d", "1/3", "2/3", 0.29], ["O", "2d", "1/3", "2/3", 0.0912], ["O", "6g", 0.0548, 0.3375, 0.3515]], "relaxed_in": "r²SCAN+U (U = 1.7 eV on Mn)", "starting_structure": "a calculated one from the Alexandria database"}, "values": {"filled_shells": {"Ba 5p": {"electrons_per_atom": 6.0, "centre_eV": -9.97, "lower_mark_eV": -10.1, "upper_mark_eV": -9.1}, "Mn 3d": {"electrons_per_atom": 4.7, "centre_eV": -4.11, "lower_mark_eV": -6.7, "upper_mark_eV": -1.3}, "P 3p": {"electrons_per_atom": 1.0, "centre_eV": -4.85, "lower_mark_eV": -6.6, "upper_mark_eV": -2.2}, "O 2p": {"electrons_per_atom": 5.0, "centre_eV": -2.64, "lower_mark_eV": -6.5, "upper_mark_eV": -0.4}}, "shares_within_0.3_eV_of_the_valence_band_top_percent": {"O 2p": 94, "Mn 3d": 3, "Ba 5d": 1, "the rest": 2}, "shares_within_0.3_eV_of_the_conduction_band_bottom_percent": {"Mn 3d": 52, "O 2p": 37, "P 3p": 1, "the rest": 9}, "shares_of_the_highest_filled_state_percent": {"O 2p": 95, "Mn 3d": 2, "the rest": 2}, "shares_of_the_lowest_empty_state_percent": {"Mn 3d": 53, "O 2p": 35, "P 3p": 2, "the rest": 9}, "other_spins_edge_below_the_valence_band_top_eV": 0.07, "other_spins_edge_above_the_conduction_band_bottom_eV": 0.72, "top_and_bottom_have_opposite_spins": true}, "ground_state": {"method": "r²SCAN+U", "program": "our DFT code", "energy_above_hull_meV_per_atom": 0, "magnetic_order": "ferromagnetic", "kind_of_order_is_decided_in_this_method": false}, "notes_on_the_results": {"notes": ["The highest energy at which Ba 5p holds most of the states is −9.86 eV, and the next band begins 1.20 eV above that.", "The remaining notes are on the crystal's structure and ground state.", "The magnetic order is undecided, since the lowest states are too close to rank with confidence.", "The gap depends on the order: in r²SCAN+U and on the same k-points, another state, with opposed spins and no net moment, has a gap that is 0.06 eV wider."]}, "run_times": {"this_property": ["Our DFT code, r²SCAN+U single point with density of states, 2 runs (12 atoms, 144 k-points, 1,568-point k-mesh for the density of states, spin-polarised): 31 to 36 s each on 16 vCPUs (AMD EPYC).", "Of these, the runs added for the analysis of the shells (methods run: r²SCAN+U) used 9.6 vCPU-minutes.", "Of these, the runs added for the analysis of the band edges (methods run: r²SCAN+U) used 8.3 vCPU-minutes.", "A calculation may also rest on runs that weren't added for it."]}}